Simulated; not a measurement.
{"subject": "Diffusion of H as an interstitial, at charge +1, along the (101) twin boundary of HfO2 (monoclinic)", "series": ["Interstitials diffusing along the (101) twin boundary of HfO2 (monoclinic), in which the moving element or its charge changes", "Diffusion of H as an interstitial, at charge +1, along grain boundaries of HfO2 (monoclinic), in which the boundary changes"], "method": "Plane-wave PAW r²SCAN, at a cutoff of 540 eV, with no spin–orbit coupling, zero-point energy, tunnelling or entropy. The periodic cell has 240 sites and one defect, 9.5 Å from its images. Its size is fixed, as are the atoms at its second boundary, 16.9 Å away. The perfect crystal's cell has 240 sites, and meshes that are about as dense. A learned potential proposed the defect's forms and the hops between them, some of several atoms at once, within about 4.5 Å of the boundary. An optimiser of ours then relaxed on r²SCAN's forces the forms that might be lowest, and the forms and saddles of the lowest routes, aiming at 0.03 eV/Å, on 2 k-points and with a Gaussian smearing of 0.01 eV. Those runs had no spin. Hops in which atoms pass from site to site in a ring round the cell were left out. Each relaxed hop was traced from end to end, in steps that move no atom by more than about 0.7 Å, so a short one may have no points but its ends and its top. No frequencies were calculated. Each energy is a single point on 2 k-points, with a search for lower electronic states, extrapolated from a smearing of 0.01 eV. In the hybrids that search is the program's lighter one. The other methods are such single points on r²SCAN's deciding structures, on 2 k-points, scaled to their own volume of HfO2: HSE06 (510 eV, lengths × 1), DD-PBE0 (510 eV, lengths × 1.001) and PBEsol (510 eV, lengths × 0.9974). Lengths, charges and moments are r²SCAN's. DD-PBE0 is a dielectric-dependent hybrid, whose share of exact exchange, 0.22, is one over r²SCAN's electronic permittivity of the host. The cell's charge is fixed, on a uniform background, with no correction for its images. Levels are means over the k-points, counted from the perfect crystal's valence edge. One with little share near the defect is the host's. The cell's charge bends the bands, and so shifts them by tenths of an eV or more. A route is a chain of hops that carries H on without end, at least partly along the named direction, and its migration barrier is its highest point over that defect's lowest form. Each migration barrier counts from the lowest state in its own cell, so where the boundary binds the mover it can have a higher one than the crystal and still carry more.", "known_errors": "In random cases with a gap, a second search, twice as hard and on another potential, changed the easiest direction's value by 0.14 eV on average (10% of the mean value), and by over 0.1 eV in 2 of 12, and the other direction's by 0.05 eV on average (3% of the mean value), and by over 0.1 eV in 1 of 10. In tests, mostly of metals' grain boundaries, a new search in a cell of about twice the area changed the easiest direction's value by 0.15 eV on average (8% of the mean value), and by over 0.1 eV in 7 of 12, and the other direction's by 0.13 eV on average (6% of the mean value), and by over 0.1 eV in 3 of 11. One ordered boundary or interface at 0 K isn't a real one, which is more disordered and has many routes.", "lab_check": "This sort missed its lab check, of migration barriers in oxides. The mean error of r²SCAN was 2.69 eV for 6 measured activation energies, none in HfO₂ (75% of their size, with all of ours too low). Differences between movers in one oxide were off by 2.33 eV, or 166% of their measured size. A measured one can include the cost of forming the defect, which a migration barrier doesn't.", "clean_boundary": {"method": "r²SCAN", "crystal": "monoclinic", "disorientation_deg": 180.0, "energy_J_m2": 0.624, "excess_volume_A": 0.1, "roomiest_hole_radius_A": 2.08, "roomiest_hole_radius_in_the_bulk_A": 2.03, "repeat_in_coincidence_cells": 1, "found_by": "A search of 1,187 trials on interatomic potentials, ranked by the learned PET-MAD, varied the grains' slide, the boundary's number of atoms and its repeat, at the crystal's composition. r²SCAN relaxed the lowest candidates, and this is the lowest of those that ended soundly, or the simplest that ties with it."}, "gap_of_the_perfect_crystal_eV": {"r²SCAN": 4.59, "HSE06": 5.68, "DD-PBE0": 6.15, "PBEsol": 4.0}, "in_the_perfect_crystal": [{"defect": "H as an interstitial", "searched": {"PET-MAD": {"starts": 88, "forms": 6, "paths": 72}, "r²SCAN": {"forms": 5, "paths": 2}}, "forms": [{"form": "A", "H": {"neighbours_A": {"O": [0.98]}, "next_atom_beyond_those_A": 1.94, "Voronoi_volume_A3": 8.5, "Bader_charge_e": 0.59}, "levels": {"r²SCAN": {"highest_filled": {"eV": 0.03, "share_near_the_defect": 0.03}, "lowest_empty": {"eV": 4.73, "share_near_the_defect": 0.13}}, "HSE06": {"highest_filled": {"eV": 0.04, "share_near_the_defect": 0.03}, "lowest_empty": {"eV": 5.85, "share_near_the_defect": 0.13}}}, "over_the_lowest_form_eV": {"r²SCAN": 0.0}}, {"form": "B", "H": {"neighbours_A": {"O": [0.97]}, "next_atom_beyond_those_A": 2.08, "Voronoi_volume_A3": 8.5, "Bader_charge_e": 0.59}, "levels": {"r²SCAN": {"highest_filled": {"eV": 0.03, "share_near_the_defect": 0.03}, "lowest_empty": {"eV": 4.74, "share_near_the_defect": 0.09}}}, "over_the_lowest_form_eV": {"r²SCAN": 0.07}}], "main_hops": [{"hop": 1, "between_forms": ["A", "B"], "atoms_that_move_A": [["H", 2.07]], "H_at_the_top": {"neighbours_A": {"O": [1.19, 1.25]}, "next_atom_beyond_those_A": 2.12, "Voronoi_volume_A3": 7.7, "Bader_charge_e": 0.59}, "levels": {"r²SCAN": {"highest_filled": {"eV": 0.03, "share_near_the_defect": 0.05}, "lowest_empty": {"eV": 4.74, "share_near_the_defect": 0.13}}}, "top_over_its_two_ends_eV": {"r²SCAN": [0.41, 0.35]}, "top_over_the_lowest_form_eV": {"r²SCAN": 0.41}}, {"hop": 2, "between_forms": ["A", "B"], "atoms_that_move_A": [["H", 2.32]], "H_at_the_top": {"neighbours_A": {"O": [0.98]}, "next_atom_beyond_those_A": 1.95, "Voronoi_volume_A3": 7.6, "Bader_charge_e": 0.6}, "levels": {"r²SCAN": {"highest_filled": {"eV": 0.03, "share_near_the_defect": 0.05}, "lowest_empty": {"eV": 4.73, "share_near_the_defect": 0.18}}, "HSE06": {"highest_filled": {"eV": 0.04, "share_near_the_defect": 0.05}, "lowest_empty": {"eV": 5.85, "share_near_the_defect": 0.18}}}, "top_over_its_two_ends_eV": {"r²SCAN": [0.53, 0.46]}, "top_over_the_lowest_form_eV": {"r²SCAN": 0.53}}], "lowest_route_in_any_direction": {"hops_in_a_repeat": 4, "repeat_A": 5.29, "highest_hop": 2, "migration_barrier_eV": {"r²SCAN": 0.53, "HSE06": 0.53, "DD-PBE0": 0.53, "PBEsol": 0.51}}}], "at_the_boundary": [{"defect": "H as an interstitial", "searched": {"PET-MAD": {"starts": 187, "forms": 55, "paths": 217}, "r²SCAN": {"forms": 32, "paths": 20, "further_tops_looked_at": 15}}, "forms": [{"form": "A", "H": {"height_A": 1.68, "neighbours_A": {"O": [0.98]}, "next_atom_beyond_those_A": 2.16, "Voronoi_volume_A3": 9.1, "Bader_charge_e": 0.58}, "atoms_between_sites": ["H", "Hf"], "levels": {"r²SCAN": {"highest_filled": {"eV": 0.07, "share_near_the_defect": 0.0}, "lowest_empty": {"eV": 4.61, "share_near_the_defect": 0.22}}, "HSE06": {"highest_filled": {"eV": 0.08, "share_near_the_defect": 0.0}, "lowest_empty": {"eV": 5.73, "share_near_the_defect": 0.22}}}, "over_the_lowest_form_eV": {"r²SCAN": 0.0}}, {"form": "B", "H": {"height_A": 1.22, "neighbours_A": {"O": [1.0]}, "next_atom_beyond_those_A": 1.58, "Voronoi_volume_A3": 8.4, "Bader_charge_e": 0.62}, "levels": {"r²SCAN": {"highest_filled": {"eV": 0.06, "share_near_the_defect": 0.0}, "lowest_empty": {"eV": 4.64, "share_near_the_defect": 0.24}}, "HSE06": {"highest_filled": {"eV": 0.07, "share_near_the_defect": 0.0}, "lowest_empty": {"eV": 5.77, "share_near_the_defect": 0.24}}}, "over_the_lowest_form_eV": {"r²SCAN": 0.05}}, {"form": "C", "H": {"height_A": 1.75, "neighbours_A": {"O": [0.97]}, "next_atom_beyond_those_A": 2.28, "Voronoi_volume_A3": 9.6, "Bader_charge_e": 0.55}, "levels": {"r²SCAN": {"highest_filled": {"eV": 0.07, "share_near_the_defect": 0.0}, "lowest_empty": {"eV": 4.62, "share_near_the_defect": 0.21}}}, "over_the_lowest_form_eV": {"r²SCAN": 0.07}}, {"form": "D", "H": {"height_A": 0.87, "neighbours_A": {"O": [1.02]}, "next_atom_beyond_those_A": 1.51, "Voronoi_volume_A3": 8.3, "Bader_charge_e": 0.61}, "levels": {"r²SCAN": {"highest_filled": {"eV": 0.06, "share_near_the_defect": 0.0}, "lowest_empty": {"eV": 4.65, "share_near_the_defect": 0.28}}}, "over_the_lowest_form_eV": {"r²SCAN": 0.1}}, {"form": "E", "H": {"height_A": 1.02, "neighbours_A": {"O": [1.0]}, "next_atom_beyond_those_A": 1.6, "Voronoi_volume_A3": 7.4, "Bader_charge_e": 0.6}, "levels": {"r²SCAN": {"highest_filled": {"eV": 0.07, "share_near_the_defect": 0.0}, "lowest_empty": {"eV": 4.71, "share_near_the_defect": 0.17}}}, "over_the_lowest_form_eV": {"r²SCAN": 0.12}}, {"form": "F", "H": {"height_A": 3.17, "neighbours_A": {"O": [0.97]}, "next_atom_beyond_those_A": 1.99, "Voronoi_volume_A3": 9.0, "Bader_charge_e": 0.58}, "levels": {"r²SCAN": {"highest_filled": {"eV": 0.1, "share_near_the_defect": 0.0}, "lowest_empty": {"eV": 4.65, "share_near_the_defect": 0.22}}}, "over_the_lowest_form_eV": {"r²SCAN": 0.15}}, {"form": "G", "H": {"height_A": 2.92, "neighbours_A": {"O": [0.97]}, "next_atom_beyond_those_A": 2.22, "Voronoi_volume_A3": 9.0, "Bader_charge_e": 0.58}, "levels": {"r²SCAN": {"highest_filled": {"eV": 0.1, "share_near_the_defect": 0.0}, "lowest_empty": {"eV": 4.64, "share_near_the_defect": 0.29}}}, "over_the_lowest_form_eV": {"r²SCAN": 0.27}}, {"form": "H", "H": {"height_A": 0.5, "neighbours_A": {"O": [0.98]}, "next_atom_beyond_those_A": 2.06, "Voronoi_volume_A3": 8.4, "Bader_charge_e": 0.58}, "atoms_between_sites": ["H", "O"], "host_atoms_well_off_their_sites": 1, "levels": {"r²SCAN": {"highest_filled": {"eV": 0.06, "share_near_the_defect": 0.0}, "lowest_empty": {"eV": 4.62, "share_near_the_defect": 0.27}}}, "over_the_lowest_form_eV": {"r²SCAN": 0.29}}, {"form": "I", "H": {"height_A": 0.51, "neighbours_A": {"O": [0.98]}, "next_atom_beyond_those_A": 1.98, "Voronoi_volume_A3": 8.8, "Bader_charge_e": 0.56}, "atoms_between_sites": ["H", "O"], "host_atoms_well_off_their_sites": 1, "levels": {"r²SCAN": {"highest_filled": {"eV": 0.06, "share_near_the_defect": 0.0}, "lowest_empty": {"eV": 4.61, "share_near_the_defect": 0.34}}}, "over_the_lowest_form_eV": {"r²SCAN": 0.29}}], "main_hops": [{"hop": 1, "between_forms": ["F", "B"], "atoms_that_move_A": [["H", 2.91]], "H_at_the_top": {"height_A": 2.05, "neighbours_A": {"O": [0.99]}, "next_atom_beyond_those_A": 1.74, "Voronoi_volume_A3": 7.3, "Bader_charge_e": 0.6}, "levels": {"r²SCAN": {"highest_filled": {"eV": 0.08, "share_near_the_defect": 0.0}, "lowest_empty": {"eV": 4.68, "share_near_the_defect": 0.25}}}, "top_over_its_two_ends_eV": {"r²SCAN": [0.43, 0.53]}, "top_over_the_lowest_form_eV": {"r²SCAN": 0.57}}, {"hop": 2, "between_forms": ["I", "E"], "atoms_that_move_A": [["H", 2.41], ["O", 0.81]], "H_at_the_top": {"height_A": 1.22, "neighbours_A": {"O": [0.99]}, "next_atom_beyond_those_A": 1.76, "Voronoi_volume_A3": 7.7, "Bader_charge_e": 0.58}, "levels": {"r²SCAN": {"highest_filled": {"eV": 0.06, "share_near_the_defect": 0.0}, "lowest_empty": {"eV": 4.68, "share_near_the_defect": 0.32}}}, "top_over_its_two_ends_eV": {"r²SCAN": [0.28, 0.45]}, "top_over_the_lowest_form_eV": {"r²SCAN": 0.58}}, {"hop": 3, "between_forms": ["A", "G"], "atoms_that_move_A": [["H", 1.55]], "H_at_the_top": {"height_A": 2.27, "neighbours_A": {"O": [1.21, 1.28]}, "next_atom_beyond_those_A": 2.15, "Voronoi_volume_A3": 7.8, "Bader_charge_e": 0.6}, "levels": {"r²SCAN": {"highest_filled": {"eV": 0.09, "share_near_the_defect": 0.0}, "lowest_empty": {"eV": 4.64, "share_near_the_defect": 0.27}}}, "top_over_its_two_ends_eV": {"r²SCAN": [0.58, 0.31]}, "top_over_the_lowest_form_eV": {"r²SCAN": 0.58}}, {"hop": 4, "between_forms": ["H", "D"], "atoms_that_move_A": [["H", 1.28], ["O", 0.88]], "H_at_the_top": {"height_A": 0.42, "neighbours_A": {"O": [1.2, 1.28]}, "next_atom_beyond_those_A": 2.27, "Voronoi_volume_A3": 7.5, "Bader_charge_e": 0.6}, "levels": {"r²SCAN": {"highest_filled": {"eV": 0.07, "share_near_the_defect": 0.0}, "lowest_empty": {"eV": 4.6, "share_near_the_defect": 0.47}}, "HSE06": {"highest_filled": {"eV": 0.08, "share_near_the_defect": 0.0}, "lowest_empty": {"eV": 5.71, "share_near_the_defect": 0.48}}}, "top_over_its_two_ends_eV": {"r²SCAN": [0.37, 0.56]}, "top_over_the_lowest_form_eV": {"r²SCAN": 0.66}}], "lowest_route_along_[010]": {"hops_in_a_repeat": 20, "repeat_A": {"[010]": 10.36, "[-101]": 7.94}, "highest_hop": 4, "migration_barrier_eV": {"r²SCAN": 0.66, "HSE06": 0.71, "DD-PBE0": 0.7, "PBEsol": 0.51}}, "lowest_route_along_[-101]": {"hops_in_a_repeat": 20, "repeat_A": {"[010]": 10.36, "[-101]": 7.94}, "highest_hop": 4, "migration_barrier_eV": {"r²SCAN": 0.66, "HSE06": 0.71, "DD-PBE0": 0.7, "PBEsol": 0.51}}}], "result": {"in the perfect crystal": {"migration_barrier_eV": {"r²SCAN": 0.53, "HSE06": 0.53, "DD-PBE0": 0.53, "PBEsol": 0.51}}, "along [010]": {"migration_barrier_eV": {"r²SCAN": 0.66, "HSE06": 0.71, "DD-PBE0": 0.7, "PBEsol": 0.51}}, "along [-101]": {"migration_barrier_eV": {"r²SCAN": 0.66, "HSE06": 0.71, "DD-PBE0": 0.7, "PBEsol": 0.51}}, "easiest_direction_less_the_perfect_crystal_eV": {"r²SCAN": 0.13, "HSE06": 0.18, "DD-PBE0": 0.17, "PBEsol": 0.01}, "agreement": "In r²SCAN, HSE06 and DD-PBE0 the migration barrier is higher along the boundary. In PBEsol the difference is within 0.05 eV of zero. They span 0.17 eV, or 94% of the largest. A charged cell gives no segregation energy, so this doesn't say whether the boundary carries more or less than the crystal. A barrier can be higher only because the defect is bound.", "log10_rates": {"about": "The common logarithm of (kT/h) exp(−E/kT), per second, with that migration barrier as E. The prefactor is assumed, and entropies and correlation are left out, so it may be off by a few powers of ten. It's for a defect that is already there.", "at_400_C": {"easiest direction": {"r²SCAN": 8.2, "HSE06": 7.8, "DD-PBE0": 7.9, "PBEsol": 9.3, "spread": 1.5}, "perfect crystal": {"r²SCAN": 9.2, "HSE06": 9.2, "DD-PBE0": 9.2, "PBEsol": 9.3, "spread": 0.1}}, "at_1000_C": {"easiest direction": {"r²SCAN": 10.8, "HSE06": 10.6, "DD-PBE0": 10.7, "PBEsol": 11.4, "spread": 0.8}, "perfect crystal": {"r²SCAN": 11.3, "HSE06": 11.3, "DD-PBE0": 11.3, "PBEsol": 11.4, "spread": 0.1}}}}, "structures": {"of": "H as an interstitial, at the boundary, relaxed in r²SCAN", "cell_A": [[5.1817, 7.9432, 0.0], [-5.1817, 7.9432, 0.0], [0.0, 0.0, 33.8204]], "boundary_at_z_A": 16.91, "symbols": "Hf O O O O Hf Hf O O O O Hf Hf O O O O Hf Hf O O O O Hf Hf O O O O Hf Hf O O O O Hf O O Hf Hf O O O O Hf Hf O O O O Hf Hf O O O O Hf Hf O O O O Hf Hf O O O O Hf Hf O O O O Hf Hf O O O O Hf Hf O O O O Hf Hf O O O O Hf Hf O O O O Hf Hf O O O O Hf Hf O O O O Hf Hf O O O O Hf Hf O O O O Hf Hf O O O O Hf Hf O O O O Hf Hf O O O O Hf Hf O O O O Hf Hf O O O O Hf Hf O O O O Hf Hf O O O O Hf Hf O O O O Hf Hf O O O O Hf Hf O O O O Hf Hf O O O O Hf Hf O O O O Hf Hf O O O O Hf Hf O O O O Hf Hf O O O O Hf Hf O O O O Hf Hf O O O O Hf Hf O O O O Hf Hf O O O O Hf Hf O O H", "lowest_form_A": [[2.46, 0.02, 0.13], [1.34, 6.0, 0.19], [4.13, 1.2, 0.31], [3.58, 6.89, 1.5], [1.24, 3.82, 1.57], [4.99, 5.44, 1.63], [0.19, 2.0, 1.74], [3.8, 3.7, 1.83], [1.56, 0.46, 1.91], [1.56, 4.44, 31.91], [3.8, 7.67, 31.99], [0.19, 5.97, 32.08], [4.99, 1.47, 32.19], [1.24, 7.79, 32.25], [3.58, 2.91, 32.32], [4.13, 5.17, 33.51], [1.34, 2.02, 33.63], [2.46, 3.99, 33.69], [2.46, 7.96, 0.13], [1.34, 13.94, 0.19], [4.13, 9.14, 0.31], [3.58, 14.83, 1.5], [1.24, 11.76, 1.57], [4.99, 13.39, 1.63], [0.19, 9.94, 1.74], [3.8, 11.64, 1.83], [1.56, 8.41, 1.91], [1.56, 12.38, 31.91], [3.8, 15.61, 31.99], [0.19, 13.91, 32.08], [4.99, 9.41, 32.19], [1.24, 15.74, 32.25], [3.58, 10.86, 32.32], [4.13, 13.11, 33.51], [1.34, 9.97, 33.63], [2.46, 11.93, 33.69], [4.18, 1.01, 3.13], [1.27, 5.87, 3.16], [2.81, 7.46, 3.36], [2.38, 4.03, 3.45], [3.92, 5.65, 3.66], [0.96, 2.58, 3.68], [3.53, 3.01, 4.81], [1.32, 7.9, 4.84], [4.96, 1.58, 5.02], [0.22, 6.08, 5.13], [3.84, 7.7, 5.33], [1.69, 4.69, 5.36], [4.29, 5.01, 6.5], [1.26, 2.02, 6.52], [2.81, 3.63, 6.71], [2.37, 0.19, 6.81], [3.92, 1.8, 7.01], [0.89, 6.76, 7.05], [3.47, 7.04, 8.17], [1.33, 4.07, 8.2], [4.96, 5.67, 8.4], [0.22, 2.24, 8.49], [3.85, 3.84, 8.7], [1.71, 0.87, 8.74], [4.31, 1.14, 9.85], [1.26, 6.11, 9.89], [2.82, 7.72, 10.07], [2.37, 4.29, 10.17], [3.92, 5.89, 10.39], [0.89, 2.91, 10.41], [3.49, 3.2, 11.53], [1.34, 0.21, 11.57], [4.98, 1.82, 11.75], [0.23, 6.33, 11.84], [3.86, 0.0, 12.07], [1.68, 4.92, 12.09], [4.27, 5.29, 13.24], [1.25, 2.26, 13.25], [2.83, 3.87, 13.41], [2.37, 0.46, 13.52], [3.92, 2.04, 13.74], [0.98, 6.93, 13.75], [3.62, 7.42, 14.98], [1.33, 4.26, 14.96], [5.04, 5.9, 15.16], [0.2, 2.47, 15.25], [3.88, 4.07, 15.42], [1.65, 1.09, 15.44], [1.28, 6.38, 16.53], [4.15, 1.56, 16.64], [2.78, 7.94, 16.76], [2.35, 4.52, 16.81], [3.88, 5.98, 17.13], [1.02, 2.96, 17.19], [1.55, 5.1, 18.59], [3.86, 0.12, 18.56], [0.12, 6.47, 18.59], [5.06, 1.89, 18.59], [1.35, 0.35, 18.72], [3.41, 3.36, 18.62], [1.05, 2.96, 20.04], [3.92, 6.01, 20.05], [2.34, 4.52, 20.38], [2.82, 7.89, 20.38], [1.26, 6.34, 20.66], [4.21, 1.44, 20.56], [1.63, 0.97, 21.73], [3.86, 4.02, 21.75], [0.21, 2.4, 21.95], [4.98, 5.84, 22.06], [1.32, 4.23, 22.25], [3.52, 7.25, 22.24], [0.91, 6.91, 23.42], [3.92, 1.96, 23.43], [2.36, 0.36, 23.66], [2.82, 3.78, 23.76], [1.26, 2.18, 23.93], [4.29, 5.17, 23.96], [1.69, 4.86, 25.09], [3.85, 7.85, 25.1], [0.22, 6.25, 25.34], [4.97, 1.73, 25.42], [1.33, 0.12, 25.62], [3.48, 3.11, 25.65], [0.9, 2.8, 26.77], [3.92, 5.8, 26.8], [2.37, 4.19, 27.01], [2.81, 7.62, 27.11], [1.26, 6.01, 27.3], [4.28, 1.07, 27.32], [1.68, 0.73, 28.46], [3.84, 3.74, 28.49], [0.22, 2.13, 28.69], [4.96, 5.57, 28.8], [1.32, 3.95, 28.98], [3.53, 7.0, 29.01], [0.96, 6.55, 30.14], [3.92, 1.69, 30.16], [2.38, 0.07, 30.38], [2.81, 3.5, 30.46], [1.27, 1.9, 30.66], [4.18, 4.99, 30.68], [4.18, 8.95, 3.13], [1.27, 13.81, 3.16], [2.81, 15.41, 3.36], [2.38, 11.98, 3.45], [3.92, 13.59, 3.66], [0.96, 10.52, 3.68], [3.53, 10.95, 4.81], [1.32, 15.85, 4.84], [4.96, 9.52, 5.02], [0.22, 14.03, 5.13], [3.84, 15.64, 5.33], [1.68, 12.64, 5.36], [4.29, 12.95, 6.5], [1.26, 9.96, 6.52], [2.81, 11.57, 6.71], [2.37, 8.14, 6.81], [3.92, 9.74, 7.01], [0.89, 14.7, 7.06], [3.47, 14.99, 8.17], [1.33, 12.01, 8.21], [4.96, 13.62, 8.39], [0.22, 10.18, 8.49], [3.85, 11.78, 8.7], [1.71, 8.81, 8.74], [4.3, 9.09, 9.85], [1.26, 14.05, 9.9], [2.81, 15.66, 10.07], [2.37, 12.23, 10.17], [3.92, 13.84, 10.38], [0.89, 10.85, 10.41], [3.47, 11.14, 11.54], [1.34, 8.16, 11.57], [4.96, 9.77, 11.75], [0.22, 14.28, 11.86], [3.86, 7.94, 12.08], [1.66, 12.86, 12.1], [4.25, 13.24, 13.19], [1.27, 10.19, 13.27], [2.79, 11.82, 13.44], [2.38, 8.39, 13.54], [3.91, 9.98, 13.76], [0.97, 14.89, 13.78], [3.55, 15.32, 14.93], [1.37, 12.2, 15.08], [4.96, 13.87, 15.07], [0.19, 10.4, 15.27], [3.92, 12.05, 15.34], [1.58, 8.92, 15.44], [1.06, 14.69, 16.6], [3.9, 9.83, 16.7], [2.77, 15.85, 16.75], [2.71, 11.93, 17.03], [3.92, 13.92, 17.07], [1.08, 10.76, 17.22], [1.66, 13.04, 18.41], [3.92, 8.12, 18.51], [0.22, 14.47, 18.55], [5.01, 9.94, 18.64], [1.32, 8.19, 18.63], [3.62, 11.46, 18.8], [0.95, 10.95, 19.99], [3.92, 13.98, 20.1], [2.37, 12.39, 20.27], [2.79, 15.84, 20.4], [1.26, 14.23, 20.56], [4.22, 9.38, 20.58], [1.66, 8.94, 21.69], [3.86, 11.96, 21.75], [0.2, 10.34, 21.92], [4.95, 13.8, 22.1], [1.33, 12.16, 22.22], [3.5, 15.2, 22.28], [0.92, 14.83, 23.41], [3.92, 9.9, 23.43], [2.37, 8.3, 23.64], [2.8, 11.72, 23.74], [1.26, 10.11, 23.91], [4.28, 13.11, 23.98], [1.68, 12.79, 25.08], [3.85, 15.79, 25.11], [0.22, 14.18, 25.33], [4.96, 9.68, 25.42], [1.33, 8.07, 25.62], [3.48, 11.05, 25.64], [0.9, 10.74, 26.76], [3.92, 13.74, 26.81], [2.37, 12.13, 27.01], [2.81, 15.57, 27.11], [1.26, 13.95, 27.29], [4.28, 9.01, 27.32], [1.68, 8.67, 28.46], [3.84, 11.68, 28.49], [0.22, 10.07, 28.69], [4.96, 13.51, 28.8], [1.32, 11.89, 28.98], [3.53, 14.94, 29.01], [0.96, 14.5, 30.13], [3.92, 9.63, 30.16], [2.38, 8.01, 30.38], [2.81, 11.44, 30.46], [1.27, 9.84, 30.66], [4.18, 12.93, 30.68], [-2.53, 10.69, 18.59]], "top_of_the_easiest_route_A": [[2.46, 0.02, 0.13], [1.34, 6.0, 0.19], [4.13, 1.2, 0.31], [3.58, 6.89, 1.5], [1.24, 3.82, 1.57], [4.99, 5.44, 1.63], [0.19, 2.0, 1.74], [3.8, 3.7, 1.83], [1.56, 0.46, 1.91], [1.56, 4.44, 31.91], [3.8, 7.67, 31.99], [0.19, 5.97, 32.08], [4.99, 1.47, 32.19], [1.24, 7.79, 32.25], [3.58, 2.91, 32.32], [4.13, 5.17, 33.51], [1.34, 2.02, 33.63], [2.46, 3.99, 33.69], [2.46, 7.96, 0.13], [1.34, 13.94, 0.19], [4.13, 9.14, 0.31], [3.58, 14.83, 1.5], [1.24, 11.76, 1.57], [4.99, 13.39, 1.63], [0.19, 9.94, 1.74], [3.8, 11.64, 1.83], [1.56, 8.41, 1.91], [1.56, 12.38, 31.91], [3.8, 15.61, 31.99], [0.19, 13.91, 32.08], [4.99, 9.41, 32.19], [1.24, 15.74, 32.25], [3.58, 10.86, 32.32], [4.13, 13.11, 33.51], [1.34, 9.97, 33.63], [2.46, 11.93, 33.69], [4.18, 1.01, 3.14], [1.26, 5.87, 3.16], [2.8, 7.47, 3.36], [2.37, 4.04, 3.45], [3.92, 5.66, 3.66], [0.96, 2.58, 3.69], [3.52, 3.02, 4.81], [1.31, 7.91, 4.84], [4.95, 1.59, 5.02], [0.21, 6.09, 5.13], [3.83, 7.71, 5.33], [1.67, 4.7, 5.36], [4.27, 5.03, 6.5], [1.25, 2.03, 6.53], [2.8, 3.64, 6.71], [2.36, 0.21, 6.81], [3.91, 1.82, 7.02], [0.88, 6.78, 7.06], [3.46, 7.07, 8.18], [1.32, 4.09, 8.21], [4.94, 5.7, 8.4], [0.21, 2.26, 8.49], [3.83, 3.87, 8.71], [1.68, 0.88, 8.74], [4.28, 1.17, 9.87], [1.24, 6.13, 9.9], [2.78, 7.74, 10.08], [2.35, 4.32, 10.18], [3.9, 5.92, 10.39], [0.88, 2.93, 10.41], [3.47, 3.24, 11.56], [1.32, 0.24, 11.6], [4.95, 1.86, 11.76], [0.19, 6.36, 11.88], [3.83, 0.03, 12.11], [1.64, 4.95, 12.11], [4.22, 5.36, 13.23], [1.24, 2.27, 13.24], [2.78, 3.92, 13.44], [2.35, 0.48, 13.55], [3.89, 2.04, 13.78], [0.95, 6.97, 13.8], [3.57, 7.43, 15.02], [1.3, 4.29, 14.99], [5.0, 5.92, 15.17], [0.12, 2.57, 15.17], [3.88, 4.11, 15.32], [1.58, 1.24, 15.46], [1.04, 6.84, 16.62], [3.8, 2.0, 16.77], [2.7, 7.97, 16.77], [2.81, 3.99, 17.1], [3.98, 5.79, 17.13], [0.83, 3.16, 17.24], [1.83, 5.16, 18.47], [3.96, -0.01, 18.38], [0.3, 6.44, 18.64], [5.01, 1.9, 18.67], [1.4, 0.36, 18.72], [3.58, 3.39, 18.88], [0.95, 3.02, 20.03], [3.98, 6.01, 20.09], [2.42, 4.43, 20.32], [2.84, 7.84, 20.39], [1.29, 6.26, 20.61], [4.31, 1.27, 20.58], [1.73, 0.98, 21.7], [3.89, 3.96, 21.76], [0.25, 2.37, 21.97], [5.0, 5.8, 22.06], [1.36, 4.2, 22.25], [3.49, 7.16, 22.29], [0.89, 6.91, 23.4], [3.94, 1.92, 23.43], [2.4, 0.32, 23.64], [2.84, 3.76, 23.76], [1.28, 2.14, 23.92], [4.33, 5.12, 23.96], [1.73, 4.85, 25.08], [3.86, 7.82, 25.11], [0.24, 6.22, 25.33], [4.98, 1.7, 25.42], [1.35, 0.1, 25.61], [3.49, 3.08, 25.65], [0.9, 2.8, 26.76], [3.94, 5.78, 26.8], [2.38, 4.17, 27.01], [2.82, 7.6, 27.11], [1.27, 5.99, 27.29], [4.3, 1.04, 27.32], [1.69, 0.73, 28.46], [3.85, 3.73, 28.49], [0.22, 2.12, 28.69], [4.97, 5.55, 28.8], [1.32, 3.94, 28.98], [3.53, 6.98, 29.01], [0.97, 6.55, 30.14], [3.93, 1.68, 30.16], [2.38, 0.06, 30.37], [2.81, 3.5, 30.46], [1.27, 1.9, 30.66], [4.18, 4.98, 30.68], [4.18, 8.96, 3.14], [1.26, 13.81, 3.16], [2.8, 15.41, 3.36], [2.37, 11.98, 3.45], [3.92, 13.6, 3.66], [0.96, 10.52, 3.69], [3.52, 10.96, 4.81], [1.31, 15.86, 4.84], [4.95, 9.53, 5.02], [0.21, 14.04, 5.13], [3.84, 15.65, 5.33], [1.67, 12.64, 5.36], [4.27, 12.97, 6.5], [1.25, 9.97, 6.53], [2.8, 11.59, 6.71], [2.36, 8.15, 6.81], [3.91, 9.76, 7.02], [0.88, 14.72, 7.06], [3.46, 15.02, 8.18], [1.32, 12.03, 8.21], [4.95, 13.64, 8.4], [0.2, 10.2, 8.5], [3.83, 11.81, 8.71], [1.68, 8.82, 8.74], [4.28, 9.12, 9.86], [1.24, 14.09, 9.9], [2.79, 15.69, 10.08], [2.35, 12.26, 10.17], [3.9, 13.87, 10.39], [0.88, 10.87, 10.42], [3.47, 11.2, 11.54], [1.31, 8.18, 11.6], [4.94, 9.81, 11.74], [0.19, 14.32, 11.87], [3.84, 7.98, 12.08], [1.63, 12.91, 12.1], [4.21, 13.32, 13.23], [1.23, 10.24, 13.25], [2.75, 11.88, 13.42], [2.35, 8.42, 13.54], [3.89, 10.02, 13.72], [0.98, 14.92, 13.81], [3.53, 15.29, 15.21], [1.3, 12.2, 15.09], [5.03, 13.85, 15.18], [0.17, 10.46, 15.26], [3.81, 12.07, 15.28], [1.64, 9.07, 15.41], [1.02, 14.78, 16.6], [3.88, 9.87, 16.71], [2.59, 16.07, 16.81], [2.73, 11.77, 17.06], [4.52, 13.08, 17.32], [1.0, 10.71, 17.23], [1.79, 13.06, 18.34], [3.96, 8.03, 18.47], [0.25, 14.4, 18.55], [4.97, 9.87, 18.72], [1.42, 8.27, 18.78], [3.44, 11.18, 18.91], [0.91, 10.98, 20.03], [3.97, 13.93, 20.09], [2.4, 12.35, 20.29], [2.83, 15.76, 20.38], [1.29, 14.2, 20.53], [4.33, 9.23, 20.62], [1.73, 8.94, 21.7], [3.88, 11.9, 21.75], [0.24, 10.31, 21.95], [4.99, 13.74, 22.08], [1.36, 12.14, 22.23], [3.48, 15.11, 22.27], [0.9, 14.84, 23.4], [3.95, 9.87, 23.44], [2.39, 8.27, 23.64], [2.83, 11.69, 23.75], [1.28, 10.09, 23.92], [4.33, 13.06, 23.97], [1.73, 12.79, 25.08], [3.86, 15.76, 25.11], [0.24, 14.16, 25.33], [4.98, 9.65, 25.42], [1.35, 8.05, 25.61], [3.48, 11.02, 25.65], [0.9, 10.74, 26.76], [3.94, 13.72, 26.81], [2.38, 12.11, 27.0], [2.82, 15.55, 27.11], [1.27, 13.93, 27.29], [4.3, 8.99, 27.32], [1.69, 8.67, 28.46], [3.85, 11.67, 28.49], [0.22, 10.06, 28.69], [4.97, 13.5, 28.8], [1.32, 11.88, 28.98], [3.53, 14.93, 29.01], [0.97, 14.49, 30.13], [3.93, 9.62, 30.16], [2.38, 8.01, 30.37], [2.81, 11.44, 30.46], [1.27, 9.84, 30.66], [4.18, 12.92, 30.68], [0.15, 4.15, 17.33]]}, "notes_on_the_results": {"doubts": ["For H as an interstitial, at the boundary: its lowest form also has Hf of the clean cell over 0.7 Å from any site, as when the guest pushes an atom aside or takes its place."]}, "run_times": ["search for forms and paths on the learned potential PET-MAD (241 atoms): 6,328 s on 16 vCPUs (AMD EPYC).", "r²SCAN relaxations of forms, paths and saddles in the DFT code, 63 runs (241 atoms): 10 to 210 s each on one H100.", "search for forms and paths on the learned potential PET-MAD, 17 runs (241 atoms): 2 to 3,423 s each on 8 vCPUs (AMD EPYC, Intel Xeon).", "r²SCAN single point, with a search for lower electronic states, in the DFT code, 19 runs (240 to 241 atoms): 26 to 35 s each on one H100.", "HSE06 stresses of the perfect crystal, for its lattice, in the DFT code (12 atoms): 42 s on 16 vCPUs (AMD EPYC).", "HSE06 single point, with a search for lower electronic states, in the DFT code, 6 runs (240 to 241 atoms): 80 to 90 s each on one H100.", "r²SCAN electronic permittivity of the perfect crystal (12 atoms): 29 s on 16 vCPUs (AMD EPYC).", "DD-PBE0 stresses of the perfect crystal, for its lattice, in the DFT code (12 atoms): 34 s on 16 vCPUs (AMD EPYC).", "DD-PBE0 single point, with a search for lower electronic states, in the DFT code, 5 runs (241 atoms): 90 to 97 s each on one H100.", "PBEsol stresses of the perfect crystal, for its lattice, in the DFT code (12 atoms): 10 s on 16 vCPUs (AMD EPYC).", "PBEsol single point, with a search for lower electronic states, in the DFT code, 6 runs (240 to 241 atoms): 17 to 21 s each on one H100.", "DD-PBE0 single point, with a search for lower electronic states, in the DFT code, 2 runs (240 atoms): 86 to 99 s each on one H200.", "r²SCAN band edges of the perfect crystal (12 atoms): 5 s on 16 vCPUs (AMD EPYC).", "HSE06 band edges of the perfect crystal (12 atoms): 14 s on 16 vCPUs (AMD EPYC).", "DD-PBE0 band edges of the perfect crystal (12 atoms): 16 s on 16 vCPUs (AMD EPYC).", "PBEsol band edges of the perfect crystal (12 atoms): 4 s on 16 vCPUs (AMD EPYC).", "r²SCAN relaxations of forms, paths and saddles in the DFT code, 34 runs (241 atoms): 134 to 5,924 s each on 16 vCPUs (AMD EPYC 9755, Intel Xeon 6975P-C, Intel Xeon Platinum 8375C, Intel Xeon Platinum 8488C).", "HSE06 single point, with a search for lower electronic states, in the DFT code (240 atoms): 86 s on one H200.", "PBEsol single point, with a search for lower electronic states, in the DFT code (240 atoms): 21 s on one H200."]}